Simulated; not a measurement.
{"formula": "MgHg3Te4", "space_group": "I-42m", "property": "Raman spectrum", "method": {"name": "harmonic modes at Γ, from force constants by displacements in r²SCAN+rVV10, and Born charges and Raman tensors by perturbation theory in r²SCAN, with Placzek's formula for a powder's areas at 532 nm and 300 K, off resonance", "program": "The DFT code, with our own scripts for the modes, their symmetries and their areas", "known_error": "In our tests on 40 insulators, half of 110 measured Raman lines were met within 1.4%, and nine in ten within 7%."}, "notes": ["Strongest means of largest area. Widths aren't calculated, and a narrow line may stand taller.", "Only a few kinds of bond are examined in naming a mode's motion, so it may also stretch others.", "The values leave out spin–orbit coupling.", "The remaining notes are on the crystal's structure and ground state.", "The ground state's two gaps alone don't show whether spin–orbit coupling has inverted the bands.", "With spin–orbit coupling a gap in r²SCAN+rVV10 is usually too narrow, unless the bands are inverted, so it needn't be nearer the real one than the gap without."], "caution": "Some of these results are doubtful; see the notes after them.", "structure": {"cell": {"a": 6.502, "c": 13.008}, "sites": [["Mg", "2a", 0, 0, 0], ["Hg", "2b", 0, 0, 0.5], ["Hg", "4d", 0, 0.5, 0.25], ["Te", "8i", 0.2471, 0.2471, 0.1236]], "relaxed_in": "r²SCAN+rVV10", "starting_structure": "a calculated one from the Alexandria database"}, "values": {"lines_allowed_by_symmetry": 14, "strongest_line_cm-1": null, "strongest_line_percent_of_area": null, "strongest_line_efficiency_1e-9_per_cm_per_sr": null, "total_efficiency_1e-9_per_cm_per_sr": null, "lines": [{"frequency_cm-1": 16, "symmetry": "E", "area_percent_of_strongest": null, "kinetic_energy_and_motion": "Hg 74%, Te 25%"}, {"frequency_cm-1": 21, "symmetry": "B1", "area_percent_of_strongest": null, "kinetic_energy_and_motion": "Hg 82%, Te 18%"}, {"frequency_cm-1": 36, "symmetry": "B2", "area_percent_of_strongest": null, "kinetic_energy_and_motion": "Hg 58%, Te 35%"}, {"frequency_cm-1": 37, "symmetry": "E", "area_percent_of_strongest": null, "kinetic_energy_and_motion": "Hg 61%, Te 34%"}, {"frequency_cm-1": 96, "symmetry": "E", "area_percent_of_strongest": null, "kinetic_energy_and_motion": "Hg 65%, Te 32%; stretches Hg–Te"}, {"frequency_cm-1": 101, "symmetry": "B2", "area_percent_of_strongest": null, "kinetic_energy_and_motion": "Hg 65%, Te 34%; stretches Hg–Te"}, {"frequency_cm-1": 120, "symmetry": "A1", "area_percent_of_strongest": null, "kinetic_energy_and_motion": "Te 100%"}, {"frequency_cm-1": 121, "symmetry": "E", "area_percent_of_strongest": null, "kinetic_energy_and_motion": "Te 72%, Hg 27%; stretches Hg–Te"}, {"frequency_cm-1": 126, "symmetry": "B2", "area_percent_of_strongest": null, "kinetic_energy_and_motion": "Te 73%, Hg 24%; stretches Hg–Te"}, {"frequency_cm-1": 128, "symmetry": "A1", "area_percent_of_strongest": null, "kinetic_energy_and_motion": "Te 100%"}, {"frequency_cm-1": 133, "symmetry": "E", "area_percent_of_strongest": null, "kinetic_energy_and_motion": "Te 80%, Hg 20%; stretches Hg–Te"}, {"frequency_cm-1": 142, "symmetry": "B1", "area_percent_of_strongest": null, "kinetic_energy_and_motion": "Te 82%, Hg 18%; stretches Hg–Te"}, {"frequency_cm-1": 246, "symmetry": "E", "area_percent_of_strongest": null, "kinetic_energy_and_motion": "Mg 88%; stretches Mg–Te"}, {"frequency_cm-1": 251, "symmetry": "B2", "area_percent_of_strongest": null, "kinetic_energy_and_motion": "Mg 87%; stretches Mg–Te"}], "optical_modes_by_where_symmetry_allows_them": {"Raman": "2A1 + 2B1", "Raman and infrared": "4B2 + 6E", "neither Raman nor infrared": "A2"}, "mean_electronic_permittivity": 10.46}, "ground_state": {"method": "r²SCAN+rVV10", "program": "dft", "energy_above_hull_meV_per_atom": 13, "magnetic_order": "none"}, "notes_on_the_results": {"notes": ["In r²SCAN+rVV10 the least direct gap is only 0.41 eV, under our limit of 0.7 eV, below which a response of third order depends strongly on the gap, and may not be converged. So the lines' areas are unsettled, and nothing that rests on them counts as a value.", "Its lines under 50 cm⁻¹ aren't counted among the strongest, in the shares or in the efficiencies. They lie close to the laser's own line, and their areas go nearly as the inverse square of an unsure frequency. As calculated, and in percent of the strongest line above 50 cm⁻¹, those areas are 394 at 16, 13 at 21, 240 at 36 and 305 at 37 cm⁻¹.", "By the unsettled areas, the line of largest area above 50 cm⁻¹, at 96 cm⁻¹ and of symmetry E, has an efficiency of 2934 × 10⁻⁹ per cm and steradian, and 56% of the area of all the transverse lines above 50 cm⁻¹. Together, they have 5273 × 10⁻⁹ per cm and steradian.", "For the three strongest lines above 50 cm⁻¹ by the unsettled areas, the sites with at least 15% of the kinetic energy are: Hg2 (35%), Te (32%) and Hg1 (30%) in the E line at 96 cm⁻¹; Hg2 (62%) and Te (34%) in the B2 line at 101 cm⁻¹; Mg (88%) in the E line at 246 cm⁻¹. An element's sites are numbered in the structure's order.", "With a least direct gap of only 0.41 eV in r²SCAN+rVV10, the Raman strengths are rough, and in our test a gap of 1.2 eV gave ZnO the wrong strongest line. They grow fast as a gap narrows, so any error in the gap shows in them, and a laser of 2.33 eV that is near the real gap, or above it, gives other strengths, by resonance.", "The lowest frequency is too near zero to tell whether the crystal would distort, since for such a vibration a real one under 20 cm⁻¹ can't be told from an imaginary one.", "Polar modes are given at their transverse frequencies, with only the Raman area that is scattered within about 15 cm⁻¹ of those. Their longitudinal and oblique waves scatter at other frequencies, up to 259 cm⁻¹, and are left out of the lines, the total and the shares.", "A separate calculation of its harmonic spectrum, by frozen waves, found no imaginary mode at its own wavevectors.", "The remaining notes are on the crystal's structure and ground state.", "In r²SCAN+rVV10, a gap as narrow as this crystal's is often half the real one, or less."]}, "run_times": {"this_property": ["r²SCAN+rVV10 finite-difference Γ-point phonons with their ground state (8 atoms, 147 k-points): 73 s on 16 vCPUs (AMD EPYC).", "r²SCAN DFPT permittivity and Born charges with their ground state (8 atoms, 147 k-points, further k-points of its own for the field's response): 70 s on 16 vCPUs (AMD EPYC).", "r²SCAN DFPT Raman tensors and χ⁽²⁾ with their ground state (8 atoms, 4×4×4 k-mesh, 7×7×7 k-mesh for the density and further k-points of its own for the field's response): 8.2 min on 16 vCPUs (AMD EPYC).", "Together these used 2.8 vCPU-hours."]}}